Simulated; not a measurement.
{"formula": "Zn11Sn", "space_group": "I4_1/amd", "property": "plasma frequency and Fermi velocity", "method": {"name": "r²SCAN", "program": "The DFT code and BoltzTraP2 26.3.1", "known_error": "In our tests on 28 metals, its plasma frequencies missed the measured ones by 13% in the median and were mostly too high, most of all in the magnets Fe and FeSn, at 1.7 and 2.6 times the measured."}, "notes": ["BoltzTraP2 interpolated the bands from 943 irreducible k-points. The sums over the Fermi surface are at 300 K, without spin–orbit coupling. The plasma frequency is Drude's, unscreened. All electrons are taken to have one mean free path λ, which isn't calculated. Correlations that make electrons heavier are left out.", "The remaining notes are on the crystal's structure and ground state.", "r²SCAN puts grey tin, the reference for Sn, about 0.1 eV per atom too far below white tin, the metal (against the real difference in Mehl et al., arXiv:2010.07168). So a metal's formation energy can be about 0.1 eV too high for each Sn atom, as our fit to measured intermetallics also finds, with a wide scatter. That changes its energy above the hull only where elemental Sn is a competing phase."], "values": {"plasma_frequency_eV": 5.06, "rms_fermi_velocity_1e5_m_per_s": 8.2, "resistivity_times_mean_free_path_1e-16_ohm_m2": 17.6, "lowest_plasma_frequency_eV": 4.92, "highest_plasma_frequency_eV": 5.34, "resistivity_times_mean_free_path_along_best_axis_1e-16_ohm_m2": 16.2, "resistivity_times_mean_free_path_along_worst_axis_1e-16_ohm_m2": 18.4}, "structure": {"origin_choice": 2, "cell": {"a": 10.614, "c": 6.716}, "sites": [["Zn", "4a", 0, 0.75, 0.125], ["Zn", "8c", 0, 0, 0], ["Zn", "32i", 0.122, 0.0453, 0.6797], ["Sn", "4b", 0, 0.25, 0.375]], "relaxed_in": "r²SCAN", "starting_structure": "a calculated one from the Alexandria database"}, "ground_state": {"method": "r²SCAN", "program": "dft", "energy_above_hull_meV_per_atom": 61, "magnetic_order": "none"}, "notes_on_the_results": {"notes": ["The plasma frequency is 4.92 eV in the ab plane and 5.34 along c, with a root mean square of 5.06. On their own k-mesh, these sums have 0.23 states per eV and atom at the Fermi level.", "The resistivity times λ is 18.4 × 10⁻¹⁶ Ω m² in the ab plane and 16.2 along c, with a harmonic mean of 17.6."]}, "run_times": {"this_property": ["r²SCAN single point with band energies, 9 runs (24 atoms, 160 k-points): from 12 s (bands at 29 k-points) to 3.7 min (bands at 943 k-points) on 16 vCPUs (Intel Xeon), summing to 14 min.", "BoltzTraP2, band interpolation and Boltzmann transport, 5 runs (24 atoms, 8 bands): from 7 s (29 irreducible k-points) to 13 s (943 irreducible k-points) on 4 vCPUs (AMD EPYC), summing to 52 s.", "Together these used 3.9 vCPU-hours."]}}